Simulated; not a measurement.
{"formula": "Y5Zn", "space_group": "C2/m", "property": "a calculation that gave no result", "of": {"calculation": "the spins' linear response", "settings": {"transition": "Néel", "functional": "r2SCAN"}}, "method": {"name": "the spins' linear response, for the crystal as relaxed in r²SCAN", "program": "dft"}, "notes": ["The remaining notes are on the crystal's structure and ground state.", "r²SCAN can give a metal moments that are too large, or that the real one lacks, and can choose the wrong order."], "structure": {"cell": {"a": 12.411, "b": 3.67, "c": 8.606, "beta": 113.31}, "sites": [["Y", "2a", 0, 0, 0], ["Y", "4i", 0.3315, 0, 0.2075], ["Y", "4i", 0.3635, 0, 0.6334], ["Zn", "2c", 0, 0, 0.5]], "relaxed_in": "r²SCAN", "starting_structure": "a calculated one from the Alexandria database"}, "ground_state": {"method": "r²SCAN", "program": "dft", "energy_above_hull_meV_per_atom": 53, "magnetic_order": "antiferromagnetic"}, "notes_on_the_results": {"notes": ["The calculation in r²SCAN gave no ordering temperature. The response couldn't be completed, as happens where a moment dies on the finer mesh or the state is unstable, so there are no values."]}, "run_times": {"this_calculation": ["r²SCAN single point (12 atoms, 60 k-points, spin-polarised, light settings): 46 s on 4 vCPUs (Intel Xeon).", "r²SCAN single point with exchange couplings, stopped by an error (12 atoms, 300 k-points, spin-polarised): 4.8 min on 16 vCPUs (Intel Xeon).", "Together these used 79 vCPU-minutes."]}}